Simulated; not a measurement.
{"formula": "PuTaO6", "space_group": "C2/m", "property": "band gap", "method": {"name": "HSE06, without phonons or spin–orbit coupling", "program": "dft", "known_error": "We have no test on such magnets, and in our tests on four magnetic dioxides of actinides HSE06 missed the measured gap by 0.3 eV on average."}, "notes": ["Whether the gap is direct is judged in the zone of the magnetic cell, which is twice as large as the crystal's primitive cell and folds its bands.", "Spin–orbit coupling, which is left out, splits a partly filled f shell, and may change this gap markedly.", "The remaining notes are on the crystal's structure and ground state.", "A partly filled 5f shell has several states in r²SCAN, and a calculation can end in one that is up to 0.1 eV per atom above the lowest, with another gap and another ranking of the magnetic orders.", "r²SCAN puts the filled 5f levels of plutonium too high and the empty ones too low, so the real gap may be much wider than r²SCAN's, as it was by 1.5 to 2 eV in our tests of three dioxides.", "r²SCAN can choose the wrong magnetic order, or give one to a crystal that really has none."], "caution": "The crystal's structure or ground state is in some doubt; see the notes after the results.", "structure": {"cell": {"a": 9.434, "b": 5.594, "c": 5.441, "beta": 125.31}, "sites": [["Pu", "2a", 0, 0, 0], ["Ta", "2d", 0, 0.5, 0.5], ["O", "4i", 0.2511, 0, 0.3379], ["O", "8j", 0.0438, 0.2514, 0.7923]], "relaxed_in": "r²SCAN", "starting_structure": "a calculated one from the Alexandria database"}, "values": {"band_gap_eV": 2.24, "gap_type": "direct", "least_direct_gap_eV": 2.24, "band_gap_with_spin_orbit_eV": null}, "ground_state": {"method": "r²SCAN", "program": "dft", "energy_above_hull_meV_per_atom": 190, "band_gap_eV": 1.36, "band_gap_with_spin_orbit_eV": 1.2, "magnetic_order": "antiferromagnetic"}, "notes_on_the_results": {"notes": ["HSE06 with spin–orbit coupling isn't set up here for magnets. The change that the coupling makes in r²SCAN would leave a gap of 2.08 eV, but what it does to this partly filled shell there needn't hold in HSE06.", "The remaining notes are on the crystal's structure and ground state.", "The ground state's moments on plutonium are the spins alone, without the orbital moments that spin–orbit coupling brings. The real moments on plutonium, and their order, may be quite different, or they may vanish."]}, "run_times": {"this_property": ["HSE06 single point with band energies, 2 runs (16 atoms, 36 k-points, bands at 6 k-points, spin-polarised): 5.4 to 5.6 min each on 16 vCPUs (Intel Xeon).", "PBEsol+U single point, 2 runs (16 atoms, 15 k-points, spin-polarised): 8 to 9 s each on 4 vCPUs (Intel Xeon).", "PBEsol+U search for the lowest filling of the orbitals (16 atoms, 15 k-points, spin-polarised, light settings): 19 s on 4 vCPUs (Intel Xeon).", "Together these used 3.0 vCPU-hours."]}}